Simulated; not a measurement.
{"formula": "LiBO2", "space_group": "P2_1/c", "property": "orbital make-up of the electronic states", "method": {"name": "r²SCAN, with Löwdin's projections of the states", "program": "our DFT code", "known_error": "In our tests on 61 crystals, our DFT code and VASP agreed within 0.05 eV on a centre and 1 point on a share nine times in ten, but another choice of orbitals often changes a share by 10 to 60% of itself, and typically moves a centre by 0.1 eV, or by 0.3 for an early metal's d and 0.7 for a metal's p."}, "notes": ["Our DFT code projects the states on free atoms' orbitals, made orthogonal by Löwdin's method, and our own script averages over energy, so counts and shares are approximate.", "A shell's centre is the mean energy of the middle 80% of its filled states, over all its element's atoms, and its marks are the means around their 10% and 90% points. Its count includes its share of the bonds, so a formally empty shell has one too.", "What a shell has below the lowest energy that is counted, as in the 2s bands of N, O and F, is left out, so its count can be short.", "Energies are from the valence-band top, and states are counted down to −12 eV. A shell may have gaps between its marks, so its centre is a mean and needn't be a level. Weight in a distant band can pull a mark far out, and the centre too.", "The shares of the highest filled and the lowest empty state are means over any states that are degenerate with them. Those within 0.3 eV can differ, since a flatter band nearby can outweigh that state.", "The remaining notes are on the crystal's structure and ground state.", "A real form can lie above another if it is made at high pressure or temperature. DFT can also misrank two forms, as r²SCAN puts rutile above anatase, and hcp Co above bcc.", "The gap in r²SCAN is typically 20 to 30% too narrow, by our tests."], "caution": "Some of these results are doubtful; see the notes after them.", "values": {"filled_shells": {"B 2p": {"electrons_per_atom": 1.1, "centre_eV": -4.68, "lower_mark_eV": -7.6, "upper_mark_eV": -2.0}, "O 2p": {"electrons_per_atom": 5.0, "centre_eV": -2.64, "lower_mark_eV": -6.9, "upper_mark_eV": -0.4}}, "shares_within_0.3_eV_of_the_valence_band_top_percent": {"O 2p": 96, "B 2p": 1, "the rest": 3}, "shares_within_0.3_eV_of_the_conduction_band_bottom_percent": {"B 2p": 3, "O 2p": 2, "the rest": 95}, "shares_of_the_highest_filled_state_percent": {"O 2p": 98, "B 2p": 1, "the rest": 2}, "shares_of_the_lowest_empty_state_percent": {"B 2p": 2, "the rest": 98}}, "structure": {"cell": {"a": 5.819, "b": 4.354, "c": 6.412, "beta": 114.88}, "sites": [["Li", "4e", 0.0654, 0.2123, 0.1546], ["B", "4e", 0.3751, 0.6756, 0.2271], ["O", "4e", 0.144, 0.724, 0.6819], ["O", "4e", 0.415, 0.1441, 0.7411]], "relaxed_in": "r²SCAN", "starting_structure": "a measured one from the Crystallography Open Database"}, "ground_state": {"method": "r²SCAN", "program": "our DFT code", "energy_above_hull_meV_per_atom": 16, "magnetic_order": "none"}, "notes_on_the_results": {"notes": ["The rest of the states lies in shells that aren't named, such as most elements' outer s, or in no orbital, as between the atoms. At the conduction-band bottom it is so large that the named shells are a poor description. Most metals' empty p shells aren't projected on, so their neighbours' counts and shares take in part of that weight.", "The remaining notes are on the crystal's structure and ground state.", "The crystal lies 16 meV per atom above another structure of this formula, a measured one (COD 9009881) in space group I-42d."]}, "run_times": {"this_property": ["Our DFT code, r²SCAN single point with density of states (16 atoms, 150 k-points, 1,430-point k-mesh for the density of states): 16 s on 16 vCPUs (AMD EPYC)."]}}